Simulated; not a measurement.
{"formula": "TlAgTeO3", "space_group": "Iba2", "property": "infrared spectrum", "method": {"name": "r²SCAN+rVV10, from the harmonic vibrations at Γ and the Born charges, with the response to a field in r²SCAN", "program": "dft", "known_error": "In our tests of r²SCAN on 200 measured infrared and Raman lines of 41 crystals, half of the frequencies were within 1.6% and nine in ten within 7%, soft ones worst, but no intensity was compared with a measurement."}, "notes": ["By symmetry, the optical modes are 18A2, seen in Raman spectra alone; and 17A1 + 17B1 + 17B2, seen in both Raman and infrared spectra.", "Only a few kinds of bond are examined in naming a mode's motion, so it may also stretch others.", "The lines are at their harmonic, transverse frequencies. Stability away from Γ wasn't calculated. Intensities are areas, averaged over directions and for a mole of the formula as it's written. A relative one has the largest as 100, and is null where symmetry forbids the line. Brackets give the direction of the field that is absorbed. Only the main shares of the kinetic energy are given.", "The values leave out spin–orbit coupling.", "The remaining notes are on the crystal's structure and ground state.", "r²SCAN+rVV10 puts Cu's and Ag's filled d levels too high, so such a compound's gap is typically 0.8 to 1.5 eV too narrow, and can close.", "With spin–orbit coupling a gap in r²SCAN+rVV10 is usually too narrow, so it needn't be nearer the real one than the gap without."], "caution": "Some of these results are doubtful; see the notes after them.", "values": {"infrared_active_lines": 51, "strongest_line_cm-1": 660, "its_intensity_km_per_mol": 560, "total_intensity_km_per_mol": 3245, "highest_polar_longitudinal_frequency_cm-1": 729, "lines": [{"frequency_cm-1": 27, "symmetry": "B2 (∥ b)", "relative_intensity": 0, "raman_active": true, "kinetic_energy": "Te 38%, Ag 27%, Tl 23%"}, {"frequency_cm-1": 32, "symmetry": "A2", "relative_intensity": null, "raman_active": true, "kinetic_energy": "Ag 59%, Tl 29%"}, {"frequency_cm-1": 36, "symmetry": "A2", "relative_intensity": null, "raman_active": true, "kinetic_energy": "Ag 40%, Tl 28%, Te 23%"}, {"frequency_cm-1": 37, "symmetry": "A1 (∥ c)", "relative_intensity": 0, "raman_active": true, "kinetic_energy": "Ag 67%, Tl 20%"}, {"frequency_cm-1": 37, "symmetry": "B1 (∥ a)", "relative_intensity": 0, "raman_active": true, "kinetic_energy": "Tl 41%, Ag 36%"}, {"frequency_cm-1": 40, "symmetry": "B1 (∥ a)", "relative_intensity": 0, "raman_active": true, "kinetic_energy": "Ag 36%, Te 36%, Tl 17%"}, {"frequency_cm-1": 40, "symmetry": "A2", "relative_intensity": null, "raman_active": true, "kinetic_energy": "Tl 74%"}, {"frequency_cm-1": 40, "symmetry": "B2 (∥ b)", "relative_intensity": 1, "raman_active": true, "kinetic_energy": "Ag 73%"}, {"frequency_cm-1": 48, "symmetry": "A1 (∥ c)", "relative_intensity": 0, "raman_active": true, "kinetic_energy": "Tl 57%, Ag 25%"}, {"frequency_cm-1": 48, "symmetry": "A2", "relative_intensity": null, "raman_active": true, "kinetic_energy": "Tl 48%, Ag 23%, Te 21%"}, {"frequency_cm-1": 49, "symmetry": "B1 (∥ a)", "relative_intensity": 0, "raman_active": true, "kinetic_energy": "Tl 49%, Ag 46%"}, {"frequency_cm-1": 51, "symmetry": "B2 (∥ b)", "relative_intensity": 2, "raman_active": true, "kinetic_energy": "Tl 57%, Ag 31%"}, {"frequency_cm-1": 53, "symmetry": "A1 (∥ c)", "relative_intensity": 0, "raman_active": true, "kinetic_energy": "Ag 51%, Tl 28%"}, {"frequency_cm-1": 57, "symmetry": "B1 (∥ a)", "relative_intensity": 0, "raman_active": true, "kinetic_energy": "Tl 58%, Ag 37%"}, {"frequency_cm-1": 59, "symmetry": "B2 (∥ b)", "relative_intensity": 0, "raman_active": true, "kinetic_energy": "Tl 70%, Ag 19%"}, {"frequency_cm-1": 63, "symmetry": "A2", "relative_intensity": null, "raman_active": true, "kinetic_energy": "Ag 58%, Tl 27%"}, {"frequency_cm-1": 66, "symmetry": "A1 (∥ c)", "relative_intensity": 1, "raman_active": true, "kinetic_energy": "Tl 61%, Ag 22%"}, {"frequency_cm-1": 66, "symmetry": "B2 (∥ b)", "relative_intensity": 1, "raman_active": true, "kinetic_energy": "Tl 67%, Ag 28%"}, {"frequency_cm-1": 70, "symmetry": "B1 (∥ a)", "relative_intensity": 0, "raman_active": true, "kinetic_energy": "Tl 50%, Ag 35%"}, {"frequency_cm-1": 71, "symmetry": "A1 (∥ c)", "relative_intensity": 0, "raman_active": true, "kinetic_energy": "Tl 52%, Ag 24%"}, {"frequency_cm-1": 77, "symmetry": "A2", "relative_intensity": null, "raman_active": true, "kinetic_energy": "Tl 43%, Ag 38%"}, {"frequency_cm-1": 88, "symmetry": "A2", "relative_intensity": null, "raman_active": true, "kinetic_energy": "Te 57%, Tl 21%, O 16%", "motion": "shifts TeO₃ groups"}, {"frequency_cm-1": 92, "symmetry": "A1 (∥ c)", "relative_intensity": 9, "raman_active": true, "kinetic_energy": "Te 36%, Ag 31%, Tl 20%"}, {"frequency_cm-1": 93, "symmetry": "B1 (∥ a)", "relative_intensity": 3, "raman_active": true, "kinetic_energy": "Te 46%, O 24%, Ag 18%"}, {"frequency_cm-1": 93, "symmetry": "A2", "relative_intensity": null, "raman_active": true, "kinetic_energy": "Te 44%, O 32%, Tl 24%"}, {"frequency_cm-1": 99, "symmetry": "B2 (∥ b)", "relative_intensity": 1, "raman_active": true, "kinetic_energy": "Te 40%, Ag 35%, Tl 16%"}, {"frequency_cm-1": 101, "symmetry": "B1 (∥ a)", "relative_intensity": 15, "raman_active": true, "kinetic_energy": "Te 43%, O 26%, Tl 23%", "motion": "shifts TeO₃ groups"}, {"frequency_cm-1": 112, "symmetry": "A1 (∥ c)", "relative_intensity": 5, "raman_active": true, "kinetic_energy": "Te 62%, Ag 18%, O 17%", "motion": "shifts TeO₃ groups"}, {"frequency_cm-1": 112, "symmetry": "A2", "relative_intensity": null, "raman_active": true, "kinetic_energy": "Te 47%, Ag 37%", "motion": "shifts TeO₃ groups"}, {"frequency_cm-1": 115, "symmetry": "B2 (∥ b)", "relative_intensity": 0, "raman_active": true, "kinetic_energy": "Te 65%, O 25%", "motion": "shifts TeO₃ groups"}, {"frequency_cm-1": 119, "symmetry": "B1 (∥ a)", "relative_intensity": 1, "raman_active": true, "kinetic_energy": "Te 39%, Ag 34%, O 23%"}, {"frequency_cm-1": 124, "symmetry": "B2 (∥ b)", "relative_intensity": 1, "raman_active": true, "kinetic_energy": "Ag 39%, Te 33%, O 26%"}, {"frequency_cm-1": 124, "symmetry": "A1 (∥ c)", "relative_intensity": 0, "raman_active": true, "kinetic_energy": "O 40%, Te 39%"}, {"frequency_cm-1": 152, "symmetry": "B1 (∥ a)", "relative_intensity": 7, "raman_active": true, "kinetic_energy": "O 79%", "motion": "turns TeO₃ groups"}, {"frequency_cm-1": 154, "symmetry": "A2", "relative_intensity": null, "raman_active": true, "kinetic_energy": "O 80%", "motion": "turns TeO₃ groups"}, {"frequency_cm-1": 156, "symmetry": "A1 (∥ c)", "relative_intensity": 10, "raman_active": true, "kinetic_energy": "O 78%", "motion": "turns TeO₃ groups"}, {"frequency_cm-1": 159, "symmetry": "B2 (∥ b)", "relative_intensity": 0, "raman_active": true, "kinetic_energy": "O 85%", "motion": "turns TeO₃ groups"}, {"frequency_cm-1": 184, "symmetry": "A2", "relative_intensity": null, "raman_active": true, "kinetic_energy": "O 91%", "motion": "turns TeO₃ groups"}, {"frequency_cm-1": 184, "symmetry": "B2 (∥ b)", "relative_intensity": 0, "raman_active": true, "kinetic_energy": "O 91%", "motion": "turns TeO₃ groups"}, {"frequency_cm-1": 185, "symmetry": "A1 (∥ c)", "relative_intensity": 4, "raman_active": true, "kinetic_energy": "O 81%, Ag 16%", "motion": "turns TeO₃ groups"}, {"frequency_cm-1": 193, "symmetry": "B1 (∥ a)", "relative_intensity": 3, "raman_active": true, "kinetic_energy": "O 81%", "motion": "turns TeO₃ groups"}, {"frequency_cm-1": 206, "symmetry": "A1 (∥ c)", "relative_intensity": 15, "raman_active": true, "kinetic_energy": "O 83%", "motion": "turns TeO₃ groups"}, {"frequency_cm-1": 211, "symmetry": "B1 (∥ a)", "relative_intensity": 20, "raman_active": true, "kinetic_energy": "O 85%", "motion": "turns TeO₃ groups"}, {"frequency_cm-1": 222, "symmetry": "B2 (∥ b)", "relative_intensity": 7, "raman_active": true, "kinetic_energy": "O 79%, Ag 17%", "motion": "turns TeO₃ groups"}, {"frequency_cm-1": 225, "symmetry": "A2", "relative_intensity": null, "raman_active": true, "kinetic_energy": "O 79%, Ag 17%", "motion": "turns TeO₃ groups"}, {"frequency_cm-1": 293, "symmetry": "B2 (∥ b)", "relative_intensity": 22, "raman_active": true, "kinetic_energy": "O 92%", "motion": "bends TeO₃ groups"}, {"frequency_cm-1": 296, "symmetry": "A2", "relative_intensity": null, "raman_active": true, "kinetic_energy": "O 93%", "motion": "bends TeO₃ groups"}, {"frequency_cm-1": 298, "symmetry": "A1 (∥ c)", "relative_intensity": 23, "raman_active": true, "kinetic_energy": "O 94%", "motion": "bends TeO₃ groups"}, {"frequency_cm-1": 306, "symmetry": "B1 (∥ a)", "relative_intensity": 0, "raman_active": true, "kinetic_energy": "O 95%", "motion": "bends TeO₃ groups"}, {"frequency_cm-1": 313, "symmetry": "B1 (∥ a)", "relative_intensity": 22, "raman_active": true, "kinetic_energy": "O 93%", "motion": "bends TeO₃ groups"}, {"frequency_cm-1": 314, "symmetry": "A1 (∥ c)", "relative_intensity": 5, "raman_active": true, "kinetic_energy": "O 94%", "motion": "bends TeO₃ groups"}, {"frequency_cm-1": 315, "symmetry": "B2 (∥ b)", "relative_intensity": 9, "raman_active": true, "kinetic_energy": "O 92%", "motion": "bends TeO₃ groups"}, {"frequency_cm-1": 320, "symmetry": "A2", "relative_intensity": null, "raman_active": true, "kinetic_energy": "O 93%", "motion": "bends TeO₃ groups"}, {"frequency_cm-1": 338, "symmetry": "B1 (∥ a)", "relative_intensity": 12, "raman_active": true, "kinetic_energy": "O 88%", "motion": "bends TeO₃ groups"}, {"frequency_cm-1": 344, "symmetry": "B2 (∥ b)", "relative_intensity": 8, "raman_active": true, "kinetic_energy": "O 92%", "motion": "bends TeO₃ groups"}, {"frequency_cm-1": 357, "symmetry": "A1 (∥ c)", "relative_intensity": 19, "raman_active": true, "kinetic_energy": "O 90%", "motion": "bends TeO₃ groups"}, {"frequency_cm-1": 358, "symmetry": "A2", "relative_intensity": null, "raman_active": true, "kinetic_energy": "O 90%", "motion": "bends TeO₃ groups"}, {"frequency_cm-1": 627, "symmetry": "A2", "relative_intensity": null, "raman_active": true, "kinetic_energy": "O 88%", "motion": "stretches Te–O antisymmetrically"}, {"frequency_cm-1": 629, "symmetry": "B2 (∥ b)", "relative_intensity": 19, "raman_active": true, "kinetic_energy": "O 88%", "motion": "stretches Te–O antisymmetrically"}, {"frequency_cm-1": 632, "symmetry": "B1 (∥ a)", "relative_intensity": 7, "raman_active": true, "kinetic_energy": "O 88%", "motion": "stretches Te–O antisymmetrically"}, {"frequency_cm-1": 636, "symmetry": "A1 (∥ c)", "relative_intensity": 98, "raman_active": true, "kinetic_energy": "O 89%", "motion": "stretches Te–O antisymmetrically"}, {"frequency_cm-1": 645, "symmetry": "A2", "relative_intensity": null, "raman_active": true, "kinetic_energy": "O 88%", "motion": "stretches Te–O antisymmetrically"}, {"frequency_cm-1": 647, "symmetry": "A1 (∥ c)", "relative_intensity": 14, "raman_active": true, "kinetic_energy": "O 87%", "motion": "stretches Te–O antisymmetrically"}, {"frequency_cm-1": 660, "symmetry": "B1 (∥ a)", "relative_intensity": 100, "raman_active": true, "kinetic_energy": "O 88%", "motion": "stretches Te–O antisymmetrically"}, {"frequency_cm-1": 674, "symmetry": "B2 (∥ b)", "relative_intensity": 78, "raman_active": true, "kinetic_energy": "O 88%", "motion": "stretches Te–O antisymmetrically"}, {"frequency_cm-1": 708, "symmetry": "A2", "relative_intensity": null, "raman_active": true, "kinetic_energy": "O 92%", "motion": "stretches Te–O symmetrically"}, {"frequency_cm-1": 708, "symmetry": "B1 (∥ a)", "relative_intensity": 10, "raman_active": true, "kinetic_energy": "O 93%", "motion": "stretches Te–O symmetrically"}, {"frequency_cm-1": 711, "symmetry": "B2 (∥ b)", "relative_intensity": 19, "raman_active": true, "kinetic_energy": "O 93%", "motion": "stretches Te–O symmetrically"}, {"frequency_cm-1": 727, "symmetry": "A1 (∥ c)", "relative_intensity": 2, "raman_active": true, "kinetic_energy": "O 92%", "motion": "stretches Te–O symmetrically"}]}, "structure": {"cell": {"a": 11.119, "b": 14.885, "c": 5.036}, "sites": [["Tl", "8c", 0.1172, 0.0915, 0], ["Ag", "8c", 0.1138, 0.2385, 0.4719], ["Te", "8c", 0.133, 0.3961, 0.9539], ["O", "8c", 0.1082, 0.2721, -0.0046], ["O", "8c", 0.1532, 0.3941, 0.5825], ["O", "8c", 0.2019, 0.0995, 0.536]], "relaxed_in": "r²SCAN+rVV10", "starting_structure": "a calculated one from the Materials Project"}, "ground_state": {"method": "r²SCAN+rVV10", "program": "dft", "energy_above_hull_meV_per_atom": 50, "magnetic_order": "none"}, "notes_on_the_results": {"notes": ["The second strongest line, at 636 cm⁻¹, is 98% as strong as the strongest, so a small error could make them change places.", "The Born charges, as means over directions and each element's atoms, are 2.03 for Tl, 1.24 for Ag, 3.13 for Te and −2.13 for O. A line's dipole needn't follow from the mean Born charges, since their principal values run from 2.13 to 3.95 for Te and from −3.31 to −1.25 for O.", "The remaining notes are on the crystal's structure and ground state.", "The ground state's band edges weren't searched for again with spin–orbit coupling, so its gap with that may be too wide."]}, "run_times": {"this_property": ["r²SCAN+rVV10 finite-difference Γ-point phonons with their ground state (24 atoms, 40 k-points): 8.8 min on 16 vCPUs (Intel Xeon).", "r²SCAN DFPT permittivity and Born charges with their ground state (24 atoms, 40 k-points, further k-points of its own for the field's response): 74 s on 16 vCPUs (Intel Xeon).", "Together these used 2.7 vCPU-hours."]}}